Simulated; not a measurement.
{"material": "WSi₂ on Ga₂AsP(110)", "family": "semiconductors under one contact", "design": {"semiconductor": "Ga2AsP", "face": "(110)", "contact": "WSi2"}, "name": "WSi₂ on Ga₂AsP(110)", "semiconductor": "Ga2AsP", "semiconductor_face": "(110)", "contact": "WSi2", "contact_structure": "MoSi₂ type", "contact_space_group": "I4/mmm", "spin": "none, so any magnetic order is left out", "terminating_element": null, "segregated_element": null, "method": "Periodic cells of alternating semiconductor and contact, each with two interfaces and its own orientation of the contact, which takes the strain. The learned potential PET-MAD chose each cell's endings and arrangement. Our DFT code then relaxed all but the semiconductor's middle in r²SCAN (PAW, 480 eV). A barrier joins r²SCAN's Fermi level to the bulk's HSE06 band edges through the electrostatic potential in that middle, with spin–orbit coupling in the valence edge. It and the interface energy are means of the cell's two interfaces. The interface energy is against the bulk semiconductor and the strained contact, whose strain energy is the learned potential's, at the chemical potentials given, which are in the middle of any range that is left free, and against the pure element for any added atoms. That with no reservoir has each cell at the potentials that favour it least, of those that the two crystals allow with the difference between the two mixed elements held as given. A relaxation has settled once its forces are under 0.12 eV/Å and the next step promises under 0.03 eV, or once they are under 0.35 eV/Å and two steps have gained under 0.03 eV.", "check_against_measurements": {"summary": "The calculated electron barriers were compared with 84 published values, for cleanly laid metals and a few silicides on 16 semiconductors, and their difference between two semiconductors under one contact was 0.42 eV off (root mean square), or 0.38 eV without two partly finished cases. Diamond, SiC, GaN and ZnO were then set aside, as their barriers had been 0.6 to 1.2 eV off in separate checks of changing the contact, and on the other eleven it was 0.30 eV off, against 0.58 eV for predicting none, with barriers that were 0.16 eV too low on average, and nearly 0.4 eV on ZnS, ZnTe and CdTe. The difference between two contacts on one III–V crystal was worse than predicting none, and so was that between two nitrides or other such compounds on Si or Ge. On Ge, counting a later comparison, six of the seven contacts that were calculated under 0.35 eV measure 0.49 to 0.60. The ordered alloys, InAs, GaSb, AlSb, AlP, BP, BAs, BeTe, CdSe, the polar faces of CdS, compound contacts on any of these but Si and Ge, hole barriers, interface energies and the effect of changing the face are unchecked.", "properties": {"electron barrier": {"bar": "missed, with an error in a change of 0.42 eV, against a bar of 0.40 and 1.50 for predicting no change, once two partly finished cases are counted", "least_change_taken_as_resolved": "0.45 eV"}}, "failed": {"a barrier's change between two contacts on one III–V crystal": "an error in a change of 0.22 eV, against a bar of 0.40 and 0.17 for predicting no change", "a barrier's change between two nitrides or other such compounds on Si or Ge": "an error in a change of 0.36 eV, against a bar of 0.40 and 0.26 for predicting no change"}}, "notes": ["arsenic's chemical potential is against its layers as r²SCAN relaxed them, which lie much further apart than in grey arsenic", "every interface is clean and at 0 K; the search lets the outer 3 to 4 Å of each crystal mix, which for a reactive metal can take up most or all of the contact, as that may be only 11 Å thick", "the search is short and can miss the lowest arrangement, and the barriers have no image lowering or band bending", "the k-mesh is shifted to leave out the zone's centre, so states at a band's very edge aren't sampled; a negative barrier means that the Fermi level lies in the band, and its size is rough", "VASP supplied the band edges' small steps from the k-mesh to the true extrema, and the spin–orbit shift", "the two mixed elements' chemical potentials differ as the energies of formation of GaAs and GaP do, or as nearly as the contact allows", "Ga₂AsP is an ordered crystal, which stands for the alloy with equal parts"], "electron_barrier_eV": 1.07, "hole_barrier_eV": 0.74, "hse06_band_gap_eV": 1.81, "interface_energy_J_per_m2": 1.9, "interface_energy_with_no_reservoir_J_per_m2": 1.96, "values_are": "means over the cells", "cells_without_a_result": 0, "barrier_standard_error_eV": 0.07, "barrier_standard_error_is": "from the 0.14 eV by which such a contact's cells usually scatter", "chemical_potentials_against_the_elements_eV": {"Ga": -0.44, "As": -0.44, "P": -0.59, "W": -0.47, "Si": -0.23}, "cells": [{"contact_face": "(110)", "contact_strains_percent": [0.2, -1.5], "area_angstrom2": 87.4, "formula": "As28Ga52P24Si60W30", "electron_barrier_eV": 1.13, "hole_barrier_eV": 0.67, "interface_energy_J_per_m2": 1.97, "k_mesh": [4, 2, 1], "largest_force_eV_per_angstrom": 0.055, "relaxation_settled": true, "thickest_mixed_layer_angstrom": 0.0, "contact_atoms": 90, "contact_atoms_over_3.6_angstrom_from_the_semiconductors": 60, "structure_from_the_learned_potential": {"lattice_angstrom": [[-7.861, 0.0, 0.0], [-3.93, -11.122, 0.0], [1.946, -4.472, 39.636]], "species": ["Si", "Si", "Si", "Si", "Si", "Si", "Si", "Si", "Si", "Si", "W", "W", "W", "W", "W", "Si", "Si", "W", "W", "Si", "W", "Si", "W", "Si", "Si", "Si", "Si", "Si", "W", "Si", "As", "Ga", "Ga", "Ga", "Ga", "As", "As", "As", "P", "P", "Ga", "P", "Ga", "Ga", "P", "Ga", "Ga", "Ga", "Ga", "Ga", "As", "As", "As", "As", "Ga", "P", "Ga", "P", "Ga", "P", "Ga", "P", "As", "Ga", "As", "Ga", "As", "Ga", "As", "Ga", "Ga", "P", "Ga", "P", "Ga", "P", "Ga", "P", "As", "Ga", "As", "Ga", "As", "Ga", "As", "Ga", "Ga", "P", "Ga", "P", "Ga", "P", "Ga", "P", "As", "Ga", "As", "Ga", "As", "Ga", "As", "Ga", "Ga", "P", "Ga", "P", "Ga", "P", "Ga", "P", "As", "As", "As", "As", "Ga", "Ga", "Ga", "Ga", "Ga", "P", "Ga", "Ga", "P", "Ga", "P", "P", "As", "As", "As", "Ga", "Ga", "Ga", "Ga", "As", "Si", "W", "Si", "Si", "Si", "Si", "Si", "W", "Si", "W", "Si", "W", "W", "Si", "Si", "W", "W", "W", "W", "W", "Si", "Si", "Si", "Si", "Si", "Si", "Si", "Si", "Si", "Si", "Si", "Si", "Si", "Si", "Si", "W", "W", "W", "W", "W", "Si", "Si", "Si", "Si", "Si", "Si", "Si", "Si", "Si", "Si", "W", "W", "W", "W", "W", "Si", "Si", "Si", "Si", "Si"], "cartesian_positions_angstrom": [[-6.426, -9.44, -16.415], [-2.501, -2.774, -16.422], [-7.736, -7.21, -16.424], [-6.424, -4.988, -16.409], [-7.726, -2.761, -16.404], [-3.8, -4.992, -16.392], [-3.796, -0.536, -16.394], [-6.422, -0.539, -16.395], [-3.795, -9.431, -16.39], [-10.365, -7.22, -16.39], [-9.042, -4.988, -16.466], [-1.194, -0.519, -16.456], [-9.029, -9.456, -16.441], [-5.121, -2.772, -16.444], [-5.119, -7.206, -16.445], [-1.81, -1.648, -14.257], [-5.75, -8.322, -14.242], [-3.116, -3.843, -14.223], [-7.13, -6.13, -14.227], [-8.409, -8.345, -14.202], [-3.13, -8.333, -14.194], [-4.482, -1.666, -14.185], [-7.083, -1.641, -14.208], [-9.717, -6.052, -14.149], [-8.391, -3.917, -14.132], [-5.755, -3.91, -14.061], [-4.462, -10.553, -14.07], [-9.698, -10.532, -14.055], [-7.073, -10.564, -14.08], [-4.486, -6.047, -13.926], [-4.264, -7.273, -11.846], [-5.63, -2.519, -11.815], [-2.174, -3.049, -11.795], [-6.35, -8.832, -11.748], [-9.813, -8.311, -11.768], [-7.803, -6.84, -11.772], [-3.628, -0.968, -11.745], [-7.906, -1.598, -11.721], [-5.76, -4.115, -9.986], [-9.862, -9.693, -9.835], [-3.893, -5.596, -9.892], [-1.97, -4.235, -9.77], [-7.867, 0.036, -9.885], [-7.771, -5.415, -9.846], [-5.902, -9.79, -9.655], [-3.972, 0.134, -9.644], [-5.878, -2.876, -7.905], [-9.825, -8.353, -7.871], [-1.969, -2.832, -7.849], [-5.886, -8.361, -7.795], [-7.839, -1.425, -7.909], [-7.837, -6.914, -7.894], [-3.935, -6.942, -7.864], [-3.951, -1.423, -7.814], [-7.861, -5.522, -5.895], [-9.824, -9.72, -5.914], [-3.928, -5.501, -5.889], [-5.888, -9.749, -5.878], [-7.867, -11.07, -5.875], [-5.902, -4.179, -5.912], [-3.916, -11.1, -5.918], [-1.959, -4.172, -5.888], [-7.861, -6.951, -3.931], [-9.826, -8.391, -3.931], [-3.93, -6.951, -3.931], [-5.896, -8.391, -3.931], [-3.93, -1.39, -3.931], [-5.896, -2.83, -3.931], [-7.861, -1.39, -3.931], [-1.965, -2.83, -3.931], [-7.861, -5.512, -1.965], [-9.826, -9.732, -1.965], [-3.93, -5.512, -1.965], [-5.896, -9.732, -1.965], [-7.861, -11.073, -1.965], [-5.896, -4.171, -1.965], [-3.93, -11.073, -1.965], [-1.965, -4.171, -1.965], [-7.861, -6.951, 0.0], [-9.826, -8.391, 0.0], [-3.93, -6.951, 0.0], [-5.896, -8.391, 0.0], [-3.93, -1.39, 0.0], [-5.896, -2.83, 0.0], [-7.861, -1.39, 0.0], [-1.965, -2.83, 0.0], [-7.861, -5.512, 1.965], [-9.826, -9.732, 1.965], [-3.93, -5.512, 1.965], [-5.896, -9.732, 1.965], [-7.861, -11.073, 1.965], [-5.896, -4.171, 1.965], [-3.93, -11.073, 1.965], [-1.965, -4.171, 1.965], [-7.861, -6.951, 3.931], [-9.826, -8.391, 3.931], [-3.93, -6.951, 3.931], [-5.896, -8.391, 3.931], [-3.93, -1.39, 3.931], [-5.896, -2.83, 3.931], [-7.861, -1.39, 3.931], [-1.965, -2.83, 3.931], [-7.874, -5.513, 5.878], [-9.839, -9.744, 5.909], [-3.923, -5.542, 5.92], [-5.897, -9.736, 5.885], [-7.866, -11.065, 5.891], [-5.895, -4.19, 5.876], [-3.938, -11.086, 5.896], [-1.97, -4.162, 5.911], [-7.895, -6.989, 7.814], [-3.947, -1.383, 7.865], [-3.922, -6.993, 7.909], [-7.85, -1.356, 7.894], [-5.899, -2.803, 7.795], [-5.913, -8.399, 7.848], [-1.977, -2.795, 7.868], [-9.82, -8.444, 7.904], [-7.92, -5.432, 9.643], [-5.919, -4.232, 9.656], [-7.791, 0.141, 9.846], [-3.954, -5.529, 9.881], [-5.918, -9.8, 9.773], [-3.907, -0.041, 9.895], [-2.018, -4.138, 9.829], [-9.709, -9.685, 9.985], [-3.996, -7.16, 11.72], [-7.582, -6.542, 11.739], [-7.825, -1.293, 11.768], [-1.973, -2.763, 11.765], [-6.364, -3.277, 11.748], [-6.122, -8.617, 11.798], [-9.587, -8.082, 11.807], [-4.284, -1.716, 11.847], [-4.505, -0.497, 13.931], [-7.089, -5.017, 14.082], [-1.856, -4.986, 14.06], [-4.48, -5.007, 14.074], [-9.705, -9.483, 14.055], [-4.476, -9.493, 14.137], [-1.874, -0.505, 14.149], [-3.17, -7.217, 14.206], [-8.429, -7.245, 14.186], [-3.148, -2.785, 14.191], [-8.428, -2.801, 14.204], [-7.149, -0.584, 14.225], [-7.062, -9.417, 14.224], [-5.769, -2.776, 14.24], [-5.758, -7.225, 14.26], [-5.138, -1.663, 16.444], [-9.071, -8.351, 16.444], [-9.049, -3.912, 16.443], [-5.144, -6.097, 16.458], [-5.131, -10.566, 16.467], [-2.524, -1.676, 16.39], [-3.814, -3.887, 16.388], [-2.512, -6.118, 16.397], [-7.746, -6.113, 16.394], [-3.816, -8.338, 16.403], [-7.751, -10.57, 16.392], [-10.375, -10.566, 16.408], [-7.756, -1.665, 16.423], [-6.452, -8.352, 16.425], [-6.446, -3.897, 16.416], [-5.783, -7.224, 18.69], [-9.716, -9.453, 18.685], [-5.781, -2.772, 18.681], [-1.857, -0.557, 18.682], [-1.853, -5.005, 18.685], [-7.104, -9.456, 18.688], [-7.102, -0.558, 18.695], [-7.1, -5.006, 18.691], [-3.167, -2.785, 18.684], [-3.171, -7.228, 18.688], [-4.48, -5.006, 18.69], [-8.415, -7.235, 18.685], [-4.484, -0.561, 18.685], [-4.482, -9.458, 18.687], [-8.413, -2.788, 18.69], [-7.748, -6.114, 20.946], [-3.819, -8.341, 20.948], [-7.747, -1.663, 20.955], [-7.752, -10.569, 20.951], [-3.817, -3.893, 20.95], [-9.068, -8.345, 20.949], [-5.138, -10.57, 20.941], [-9.067, -3.897, 20.945], [-5.131, -1.674, 20.951], [-5.136, -6.117, 20.95], [-6.445, -3.896, 20.948], [-2.519, -6.125, 20.953], [-10.379, -10.572, 20.956], [-6.447, -8.348, 20.95], [-2.519, -1.679, 20.946]]}, "structure_relaxed_in_r2scan": {"lattice_angstrom": [[-7.861, 0.0, 0.0], [-3.93, -11.122, 0.0], [1.921, -4.445, 39.644]], "species": ["Si", "Si", "Si", "Si", "Si", "Si", "Si", "Si", "Si", "Si", "W", "W", "W", "W", "W", "Si", "Si", "W", "W", "Si", "W", "Si", "W", "Si", "Si", "Si", "Si", "Si", "W", "Si", "As", "Ga", "Ga", "Ga", "Ga", "As", "As", "As", "P", "P", "Ga", "P", "Ga", "Ga", "P", "Ga", "Ga", "Ga", "Ga", "Ga", "As", "As", "As", "As", "Ga", "P", "Ga", "P", "Ga", "P", "Ga", "P", "As", "Ga", "As", "Ga", "As", "Ga", "As", "Ga", "Ga", "P", "Ga", "P", "Ga", "P", "Ga", "P", "As", "Ga", "As", "Ga", "As", "Ga", "As", "Ga", "Ga", "P", "Ga", "P", "Ga", "P", "Ga", "P", "As", "Ga", "As", "Ga", "As", "Ga", "As", "Ga", "Ga", "P", "Ga", "P", "Ga", "P", "Ga", "P", "As", "As", "As", "As", "Ga", "Ga", "Ga", "Ga", "Ga", "P", "Ga", "Ga", "P", "Ga", "P", "P", "As", "As", "As", "Ga", "Ga", "Ga", "Ga", "As", "Si", "W", "Si", "Si", "Si", "Si", "Si", "W", "Si", "W", "Si", "W", "W", "Si", "Si", "W", "W", "W", "W", "W", "Si", "Si", "Si", "Si", "Si", "Si", "Si", "Si", "Si", "Si", "Si", "Si", "Si", "Si", "Si", "W", "W", "W", "W", "W", "Si", "Si", "Si", "Si", "Si", "Si", "Si", "Si", "Si", "Si", "W", "W", "W", "W", "W", "Si", "Si", "Si", "Si", "Si"], "cartesian_positions_angstrom": [[-6.379, -9.48, -16.384], [-2.444, -2.806, -16.418], [-7.692, -7.242, -16.413], [-6.376, -5.021, -16.399], [-7.67, -2.795, -16.403], [-3.743, -5.031, -16.402], [-3.739, -0.565, -16.37], [-6.376, -0.578, -16.396], [-3.743, -9.468, -16.387], [-10.32, -7.254, -16.387], [-8.997, -5.022, -16.469], [-1.138, -0.555, -16.436], [-8.981, -9.493, -16.428], [-5.056, -2.807, -16.416], [-5.067, -7.24, -16.428], [-1.747, -1.696, -14.21], [-5.726, -8.352, -14.197], [-3.047, -3.886, -14.238], [-7.096, -6.155, -14.252], [-8.382, -8.368, -14.154], [-3.088, -8.364, -14.197], [-4.417, -1.692, -14.113], [-7.018, -1.695, -14.234], [-9.674, -6.091, -14.153], [-8.34, -3.951, -14.16], [-5.694, -3.934, -14.029], [-4.406, -10.586, -14.049], [-9.661, -10.574, -14.114], [-7.03, -10.582, -14.04], [-4.462, -6.033, -13.924], [-4.301, -7.304, -11.913], [-5.765, -2.448, -11.814], [-2.306, -3.06, -11.814], [-6.414, -8.876, -11.741], [-9.816, -8.244, -11.756], [-7.792, -6.832, -11.787], [-3.697, -0.966, -11.727], [-8.042, -1.55, -11.757], [-5.799, -4.095, -9.99], [-9.89, -9.649, -9.826], [-3.921, -5.583, -9.888], [-1.995, -4.22, -9.793], [-7.888, 0.061, -9.898], [-7.801, -5.409, -9.856], [-5.925, -9.776, -9.639], [-4.013, 0.161, -9.636], [-5.893, -2.867, -7.908], [-9.852, -8.335, -7.856], [-1.985, -2.831, -7.862], [-5.916, -8.351, -7.786], [-7.854, -1.418, -7.927], [-7.863, -6.898, -7.89], [-3.966, -6.928, -7.86], [-3.965, -1.414, -7.817], [-7.873, -5.511, -5.895], [-9.835, -9.718, -5.908], [-3.94, -5.488, -5.891], [-5.897, -9.744, -5.874], [-7.874, -11.066, -5.881], [-5.912, -4.171, -5.909], [-3.926, -11.098, -5.93], [-1.971, -4.161, -5.888], [-7.861, -6.951, -3.931], [-9.826, -8.391, -3.931], [-3.93, -6.951, -3.931], [-5.896, -8.391, -3.931], [-3.93, -1.39, -3.931], [-5.896, -2.83, -3.931], [-7.861, -1.39, -3.931], [-1.965, -2.83, -3.931], [-7.861, -5.512, -1.965], [-9.826, -9.732, -1.965], [-3.93, -5.512, -1.965], [-5.896, -9.732, -1.965], [-7.861, -11.073, -1.965], [-5.896, -4.171, -1.965], [-3.93, -11.073, -1.965], [-1.965, -4.171, -1.965], [-7.861, -6.951, 0.0], [-9.826, -8.391, 0.0], [-3.93, -6.951, 0.0], [-5.896, -8.391, 0.0], [-3.93, -1.39, 0.0], [-5.896, -2.83, 0.0], [-7.861, -1.39, 0.0], [-1.965, -2.83, 0.0], [-7.861, -5.512, 1.965], [-9.826, -9.732, 1.965], [-3.93, -5.512, 1.965], [-5.896, -9.732, 1.965], [-7.861, -11.073, 1.965], [-5.896, -4.171, 1.965], [-3.93, -11.073, 1.965], [-1.965, -4.171, 1.965], [-7.861, -6.951, 3.931], [-9.826, -8.391, 3.931], [-3.93, -6.951, 3.931], [-5.896, -8.391, 3.931], [-3.93, -1.39, 3.931], [-5.896, -2.83, 3.931], [-7.861, -1.39, 3.931], [-1.965, -2.83, 3.931], [-7.882, -5.505, 5.881], [-9.85, -9.733, 5.909], [-3.933, -5.537, 5.929], [-5.909, -9.722, 5.887], [-7.877, -11.049, 5.89], [-5.904, -4.184, 5.873], [-3.95, -11.072, 5.895], [-1.982, -4.157, 5.907], [-7.909, -6.976, 7.816], [-3.979, -1.367, 7.858], [-3.937, -6.979, 7.926], [-7.876, -1.338, 7.888], [-5.929, -2.79, 7.785], [-5.929, -8.392, 7.86], [-2.005, -2.774, 7.855], [-9.837, -8.429, 7.907], [-7.963, -5.4, 9.634], [-5.945, -4.216, 9.638], [-7.822, 0.152, 9.854], [-3.977, -5.502, 9.896], [-5.945, -9.781, 9.791], [-3.94, -0.023, 9.886], [-2.05, -4.088, 9.825], [-9.75, -9.657, 9.989], [-4.138, -7.112, 11.755], [-7.656, -6.525, 11.726], [-7.823, -1.271, 11.786], [-1.987, -2.681, 11.754], [-6.443, -3.314, 11.738], [-6.265, -8.621, 11.812], [-9.72, -8.012, 11.813], [-4.332, -1.742, 11.908], [-4.501, -0.473, 13.919], [-7.068, -5.021, 14.037], [-1.837, -5.013, 14.113], [-4.443, -5.023, 14.044], [-9.663, -9.496, 14.028], [-4.448, -9.512, 14.159], [-1.851, -0.53, 14.151], [-3.125, -7.256, 14.232], [-8.385, -7.253, 14.114], [-3.126, -2.802, 14.194], [-8.42, -2.806, 14.154], [-7.135, -0.593, 14.251], [-7.016, -9.447, 14.235], [-5.765, -2.79, 14.194], [-5.715, -7.257, 14.208], [-5.108, -1.678, 16.426], [-9.026, -8.368, 16.415], [-9.02, -3.93, 16.428], [-5.108, -6.114, 16.431], [-5.107, -10.582, 16.468], [-2.499, -1.692, 16.384], [-3.782, -3.906, 16.383], [-2.485, -6.138, 16.395], [-7.709, -6.124, 16.369], [-3.779, -8.356, 16.403], [-7.714, -10.593, 16.398], [-10.346, -10.581, 16.399], [-7.733, -1.679, 16.413], [-6.415, -8.366, 16.414], [-6.419, -3.916, 16.382], [-5.751, -7.236, 18.68], [-9.682, -9.464, 18.679], [-5.753, -2.792, 18.667], [-1.828, -0.571, 18.687], [-1.824, -5.017, 18.686], [-7.073, -9.466, 18.695], [-7.071, -0.576, 18.698], [-7.068, -5.02, 18.684], [-3.141, -2.799, 18.691], [-3.134, -7.243, 18.693], [-4.452, -5.024, 18.686], [-8.384, -7.247, 18.671], [-4.461, -0.579, 18.686], [-4.454, -9.47, 18.692], [-8.387, -2.802, 18.688], [-7.718, -6.124, 20.958], [-3.785, -8.35, 20.966], [-7.719, -1.68, 20.974], [-7.726, -10.58, 20.956], [-3.791, -3.905, 20.96], [-9.038, -8.352, 20.945], [-5.107, -10.583, 20.948], [-9.038, -3.907, 20.958], [-5.108, -1.688, 20.952], [-5.099, -6.131, 20.948], [-6.42, -3.911, 20.951], [-2.488, -6.135, 20.972], [-10.357, -10.586, 20.957], [-6.421, -8.357, 20.952], [-2.494, -1.69, 20.958]]}}, {"contact_face": "(110)", "contact_strains_percent": [0.7, -2.0], "area_angstrom2": 87.4, "formula": "As28Ga52P24Si60W30", "electron_barrier_eV": 1.16, "hole_barrier_eV": 0.64, "interface_energy_J_per_m2": 1.98, "k_mesh": [4, 2, 1], "largest_force_eV_per_angstrom": 0.106, "relaxation_settled": true, "thickest_mixed_layer_angstrom": 0.0, "contact_atoms": 90, "contact_atoms_over_3.6_angstrom_from_the_semiconductors": 60, "structure_from_the_learned_potential": {"lattice_angstrom": [[-7.861, 0.0, 0.0], [-3.93, -11.122, 0.0], [-0.015, 5.544, 39.614]], "species": ["Si", "Si", "Si", "Si", "Si", "Si", "Si", "Si", "W", "W", "Si", "Si", "W", "W", "W", "Si", "Si", "W", "W", "Si", "Si", "W", "W", "Si", "Si", "W", "Si", "Si", "Si", "Si", "As", "Ga", "Ga", "Ga", "As", "Ga", "As", "As", "P", "P", "P", "Ga", "Ga", "Ga", "P", "Ga", "Ga", "Ga", "Ga", "Ga", "As", "As", "As", "As", "Ga", "P", "Ga", "P", "Ga", "P", "Ga", "P", "As", "Ga", "As", "Ga", "As", "Ga", "As", "Ga", "Ga", "P", "Ga", "P", "Ga", "P", "Ga", "P", "As", "Ga", "As", "Ga", "As", "Ga", "As", "Ga", "Ga", "P", "Ga", "P", "Ga", "P", "Ga", "P", "As", "Ga", "As", "Ga", "As", "Ga", "As", "Ga", "Ga", "P", "Ga", "P", "Ga", "P", "Ga", "P", "As", "As", "As", "As", "Ga", "Ga", "Ga", "Ga", "Ga", "P", "Ga", "Ga", "Ga", "P", "P", "P", "As", "Ga", "As", "As", "Ga", "Ga", "Ga", "As", "Si", "Si", "Si", "Si", "W", "Si", "Si", "W", "W", "Si", "Si", "W", "W", "Si", "Si", "W", "W", "W", "Si", "Si", "W", "W", "Si", "Si", "Si", "Si", "Si", "Si", "Si", "Si", "Si", "Si", "Si", "Si", "Si", "W", "W", "W", "W", "W", "Si", "Si", "Si", "Si", "Si", "Si", "Si", "Si", "Si", "Si", "W", "W", "W", "W", "W", "Si", "Si", "Si", "Si", "Si"], "cartesian_positions_angstrom": [[-8.296, -8.347, -16.417], [-4.367, -1.676, -16.413], [-1.767, -1.675, -16.417], [-5.712, -8.347, -16.408], [-9.619, -6.124, -16.395], [-4.389, -6.124, -16.401], [-8.313, -3.906, -16.389], [-5.699, -3.903, -16.395], [-7.01, -1.664, -16.453], [-3.073, -8.358, -16.452], [-9.634, -10.575, -16.363], [-4.378, -10.573, -16.351], [-7.015, -6.127, -16.448], [-3.061, -3.897, -16.434], [-7.005, -10.57, -16.436], [-9.605, -8.321, -14.251], [-5.677, -1.667, -14.24], [-6.973, -3.869, -14.225], [-3.123, -6.16, -14.228], [-4.405, -8.369, -14.207], [-8.339, -1.694, -14.175], [-6.994, -8.353, -14.18], [-3.085, -1.668, -14.193], [-5.738, -6.092, -14.137], [-4.374, -3.929, -14.132], [-10.931, -10.576, -14.092], [-1.78, -3.949, -14.057], [-5.74, -10.578, -14.056], [-8.296, -10.562, -14.056], [-8.333, -6.052, -13.906], [-8.131, -7.28, -11.83], [-10.244, -8.826, -11.793], [-6.124, -3.052, -11.806], [-1.814, -2.505, -11.772], [-7.61, -1.028, -11.775], [-5.85, -8.298, -11.736], [-3.84, -6.837, -11.774], [-4.034, -1.558, -11.706], [-1.831, -4.122, -9.979], [-5.92, -9.693, -9.819], [-5.892, -4.233, -9.775], [-7.811, -5.595, -9.885], [-3.938, 0.061, -9.869], [-3.836, -5.42, -9.84], [-9.843, -9.781, -9.68], [-0.042, 0.122, -9.666], [-1.947, -2.872, -7.904], [-5.895, -2.834, -7.851], [-5.894, -8.353, -7.859], [-9.827, -8.366, -7.804], [-3.91, -6.913, -7.887], [-3.909, -1.42, -7.906], [-7.871, -6.946, -7.862], [-7.876, -1.424, -7.822], [-7.86, -5.502, -5.89], [-9.818, -9.748, -5.882], [-3.93, -5.518, -5.891], [-5.893, -9.723, -5.909], [-7.847, -11.099, -5.916], [-5.891, -4.172, -5.889], [-3.934, -11.072, -5.879], [-1.97, -4.177, -5.912], [-7.861, -6.951, -3.931], [-9.826, -8.391, -3.931], [-3.93, -6.951, -3.931], [-5.896, -8.391, -3.931], [-3.93, -1.39, -3.931], [-5.896, -2.83, -3.931], [-7.861, -1.39, -3.931], [-1.965, -2.83, -3.931], [-7.861, -5.512, -1.965], [-9.826, -9.732, -1.965], [-3.93, -5.512, -1.965], [-5.896, -9.732, -1.965], [-7.861, -11.073, -1.965], [-5.896, -4.171, -1.965], [-3.93, -11.073, -1.965], [-1.965, -4.171, -1.965], [-7.861, -6.951, 0.0], [-9.826, -8.391, 0.0], [-3.93, -6.951, 0.0], [-5.896, -8.391, 0.0], [-3.93, -1.39, 0.0], [-5.896, -2.83, 0.0], [-7.861, -1.39, 0.0], [-1.965, -2.83, 0.0], [-7.861, -5.512, 1.965], [-9.826, -9.732, 1.965], [-3.93, -5.512, 1.965], [-5.896, -9.732, 1.965], [-7.861, -11.073, 1.965], [-5.896, -4.171, 1.965], [-3.93, -11.073, 1.965], [-1.965, -4.171, 1.965], [-7.861, -6.951, 3.931], [-9.826, -8.391, 3.931], [-3.93, -6.951, 3.931], [-5.896, -8.391, 3.931], [-3.93, -1.39, 3.931], [-5.896, -2.83, 3.931], [-7.861, -1.39, 3.931], [-1.965, -2.83, 3.931], [-7.872, -5.515, 5.881], [-9.838, -9.742, 5.91], [-3.924, -5.541, 5.917], [-5.898, -9.736, 5.886], [-7.867, -11.067, 5.892], [-5.895, -4.19, 5.88], [-3.937, -11.083, 5.893], [-1.97, -4.165, 5.906], [-7.889, -6.99, 7.824], [-3.953, -1.39, 7.862], [-3.922, -6.987, 7.907], [-7.853, -1.357, 7.888], [-5.91, -2.81, 7.804], [-1.976, -2.797, 7.857], [-5.908, -8.4, 7.85], [-9.82, -8.44, 7.903], [-7.921, -5.445, 9.667], [-5.931, -4.225, 9.681], [-7.787, 0.135, 9.842], [-3.956, -5.506, 9.868], [-3.896, -0.04, 9.883], [-5.91, -9.8, 9.776], [-2.009, -4.138, 9.816], [-9.71, -9.692, 9.978], [-4.048, -7.128, 11.701], [-1.941, -2.747, 11.734], [-7.789, -1.289, 11.772], [-7.628, -6.602, 11.769], [-9.69, -8.074, 11.77], [-6.137, -8.624, 11.808], [-6.323, -3.274, 11.794], [-4.219, -1.723, 11.831], [-4.423, -0.502, 13.912], [-4.386, -5.014, 14.059], [-1.828, -5.028, 14.058], [-9.66, -9.52, 14.055], [-7.021, -5.026, 14.092], [-4.393, -9.502, 14.13], [-1.826, -0.543, 14.14], [-3.083, -2.803, 14.178], [-3.105, -7.241, 14.191], [-8.356, -7.267, 14.177], [-8.355, -2.819, 14.205], [-7.074, -0.608, 14.228], [-6.992, -9.438, 14.226], [-5.696, -7.238, 14.245], [-5.694, -2.771, 14.253], [-3.093, -5.02, 16.438], [-10.94, -9.469, 16.436], [-3.103, -0.578, 16.449], [-8.325, -5.022, 16.352], [-5.722, -5.025, 16.364], [-7.022, -2.808, 16.452], [-7.027, -7.236, 16.456], [-5.717, -9.475, 16.395], [-8.331, -9.477, 16.39], [-0.475, -0.574, 16.402], [-5.707, -0.573, 16.394], [-1.8, -2.797, 16.407], [-9.646, -7.247, 16.418], [-4.383, -7.248, 16.415], [-4.383, -2.797, 16.418], [-4.396, -0.575, 18.676], [-4.393, -9.476, 18.672], [-8.323, -7.248, 18.68], [-4.395, -5.026, 18.677], [-8.326, -2.802, 18.678], [-7.023, -0.576, 18.679], [-7.022, -9.471, 18.684], [-3.09, -7.25, 18.68], [-7.023, -5.024, 18.68], [-3.094, -2.802, 18.684], [-1.796, -0.576, 18.668], [-9.646, -9.476, 18.675], [-5.722, -7.249, 18.676], [-9.649, -5.026, 18.675], [-5.722, -2.802, 18.677], [-4.394, -2.804, 20.936], [-0.465, -0.578, 20.938], [-8.322, -9.479, 20.943], [-4.391, -7.251, 20.935], [-8.324, -5.029, 20.939], [-7.023, -2.804, 20.931], [-3.091, -0.578, 20.935], [-10.951, -9.473, 20.932], [-7.019, -7.252, 20.936], [-3.091, -5.027, 20.935], [-1.79, -2.804, 20.937], [-5.725, -0.578, 20.946], [-5.714, -9.479, 20.94], [-9.651, -7.251, 20.939], [-5.718, -5.028, 20.94]]}, "structure_relaxed_in_r2scan": {"lattice_angstrom": [[-7.861, 0.0, 0.0], [-3.93, -11.122, 0.0], [-0.033, 5.562, 39.645]], "species": ["Si", "Si", "Si", "Si", "Si", "Si", "Si", "Si", "W", "W", "Si", "Si", "W", "W", "W", "Si", "Si", "W", "W", "Si", "Si", "W", "W", "Si", "Si", "W", "Si", "Si", "Si", "Si", "As", "Ga", "Ga", "Ga", "As", "Ga", "As", "As", "P", "P", "P", "Ga", "Ga", "Ga", "P", "Ga", "Ga", "Ga", "Ga", "Ga", "As", "As", "As", "As", "Ga", "P", "Ga", "P", "Ga", "P", "Ga", "P", "As", "Ga", "As", "Ga", "As", "Ga", "As", "Ga", "Ga", "P", "Ga", "P", "Ga", "P", "Ga", "P", "As", "Ga", "As", "Ga", "As", "Ga", "As", "Ga", "Ga", "P", "Ga", "P", "Ga", "P", "Ga", "P", "As", "Ga", "As", "Ga", "As", "Ga", "As", "Ga", "Ga", "P", "Ga", "P", "Ga", "P", "Ga", "P", "As", "As", "As", "As", "Ga", "Ga", "Ga", "Ga", "Ga", "P", "Ga", "Ga", "Ga", "P", "P", "P", "As", "Ga", "As", "As", "Ga", "Ga", "Ga", "As", "Si", "Si", "Si", "Si", "W", "Si", "Si", "W", "W", "Si", "Si", "W", "W", "Si", "Si", "W", "W", "W", "Si", "Si", "W", "W", "Si", "Si", "Si", "Si", "Si", "Si", "Si", "Si", "Si", "Si", "Si", "Si", "Si", "W", "W", "W", "W", "W", "Si", "Si", "Si", "Si", "Si", "Si", "Si", "Si", "Si", "Si", "W", "W", "W", "W", "W", "Si", "Si", "Si", "Si", "Si"], "cartesian_positions_angstrom": [[-8.275, -8.375, -16.407], [-4.337, -1.703, -16.407], [-1.728, -1.696, -16.422], [-5.681, -8.372, -16.392], [-9.595, -6.148, -16.393], [-4.365, -6.14, -16.4], [-8.284, -3.924, -16.392], [-5.664, -3.925, -16.4], [-6.97, -1.682, -16.464], [-3.052, -8.383, -16.454], [-9.605, -10.597, -16.358], [-4.347, -10.591, -16.359], [-6.988, -6.159, -16.445], [-3.028, -3.91, -16.436], [-6.975, -10.602, -16.429], [-9.61, -8.344, -14.23], [-5.639, -1.692, -14.213], [-6.938, -3.891, -14.253], [-3.103, -6.161, -14.261], [-4.4, -8.38, -14.159], [-8.289, -1.734, -14.17], [-6.978, -8.395, -14.169], [-3.046, -1.696, -14.206], [-5.707, -6.107, -14.146], [-4.342, -3.942, -14.143], [-10.918, -10.592, -14.111], [-1.753, -3.957, -13.959], [-5.714, -10.6, -14.09], [-8.267, -10.593, -14.047], [-8.326, -6.028, -13.914], [-8.175, -7.239, -11.878], [-10.278, -8.811, -11.78], [-6.204, -3.037, -11.825], [-1.889, -2.509, -11.738], [-7.669, -1.025, -11.77], [-5.878, -8.24, -11.728], [-3.856, -6.834, -11.786], [-4.097, -1.56, -11.706], [-1.859, -4.119, -9.936], [-5.952, -9.654, -9.812], [-5.915, -4.212, -9.795], [-7.822, -5.586, -9.865], [-3.952, 0.068, -9.889], [-3.869, -5.41, -9.846], [-9.854, -9.77, -9.679], [-0.075, 0.151, -9.682], [-1.956, -2.856, -7.888], [-5.907, -2.828, -7.862], [-5.915, -8.345, -7.843], [-9.846, -8.358, -7.806], [-3.933, -6.905, -7.887], [-3.92, -1.409, -7.918], [-7.889, -6.939, -7.85], [-7.884, -1.405, -7.833], [-7.865, -5.49, -5.89], [-9.825, -9.741, -5.881], [-3.938, -5.51, -5.896], [-5.898, -9.724, -5.901], [-7.855, -11.095, -5.925], [-5.897, -4.161, -5.89], [-3.936, -11.069, -5.887], [-1.975, -4.17, -5.902], [-7.861, -6.951, -3.931], [-9.826, -8.391, -3.931], [-3.93, -6.951, -3.931], [-5.896, -8.391, -3.931], [-3.93, -1.39, -3.931], [-5.896, -2.83, -3.931], [-7.861, -1.39, -3.931], [-1.965, -2.83, -3.931], [-7.861, -5.512, -1.965], [-9.826, -9.732, -1.965], [-3.93, -5.512, -1.965], [-5.896, -9.732, -1.965], [-7.861, -11.073, -1.965], [-5.896, -4.171, -1.965], [-3.93, -11.073, -1.965], [-1.965, -4.171, -1.965], [-7.861, -6.951, 0.0], [-9.826, -8.391, 0.0], [-3.93, -6.951, 0.0], [-5.896, -8.391, 0.0], [-3.93, -1.39, 0.0], [-5.896, -2.83, 0.0], [-7.861, -1.39, 0.0], [-1.965, -2.83, 0.0], [-7.861, -5.512, 1.965], [-9.826, -9.732, 1.965], [-3.93, -5.512, 1.965], [-5.896, -9.732, 1.965], [-7.861, -11.073, 1.965], [-5.896, -4.171, 1.965], [-3.93, -11.073, 1.965], [-1.965, -4.171, 1.965], [-7.861, -6.951, 3.931], [-9.826, -8.391, 3.931], [-3.93, -6.951, 3.931], [-5.896, -8.391, 3.931], [-3.93, -1.39, 3.931], [-5.896, -2.83, 3.931], [-7.861, -1.39, 3.931], [-1.965, -2.83, 3.931], [-7.873, -5.51, 5.888], [-9.843, -9.733, 5.902], [-3.931, -5.536, 5.925], [-5.904, -9.723, 5.889], [-7.872, -11.053, 5.89], [-5.901, -4.182, 5.881], [-3.944, -11.073, 5.896], [-1.974, -4.164, 5.9], [-7.896, -6.969, 7.834], [-3.97, -1.381, 7.849], [-3.931, -6.974, 7.918], [-7.874, -1.346, 7.887], [-5.927, -2.801, 7.806], [-1.996, -2.787, 7.843], [-5.918, -8.392, 7.862], [-9.827, -8.421, 7.89], [-7.951, -5.412, 9.682], [-5.939, -4.212, 9.68], [-7.815, 0.148, 9.847], [-3.968, -5.498, 9.89], [-3.907, -0.03, 9.864], [-5.93, -9.776, 9.794], [-2.038, -4.096, 9.812], [-9.735, -9.685, 9.937], [-4.115, -7.129, 11.702], [-1.97, -2.682, 11.727], [-7.809, -1.277, 11.786], [-7.687, -6.588, 11.771], [-9.766, -8.074, 11.739], [-6.224, -8.604, 11.824], [-6.37, -3.254, 11.78], [-4.268, -1.682, 11.879], [-4.422, -0.471, 13.913], [-4.363, -5.036, 14.047], [-1.81, -5.043, 14.089], [-9.64, -9.522, 13.964], [-7.014, -5.034, 14.11], [-4.369, -9.507, 14.141], [-1.803, -0.55, 14.146], [-3.074, -2.838, 14.168], [-3.073, -7.262, 14.206], [-8.317, -7.298, 14.17], [-8.358, -2.823, 14.157], [-7.061, -0.604, 14.26], [-6.965, -9.455, 14.251], [-5.665, -7.256, 14.214], [-5.707, -2.786, 14.23], [-3.073, -5.043, 16.428], [-10.917, -9.474, 16.436], [-3.086, -0.6, 16.442], [-8.306, -5.032, 16.358], [-5.703, -5.039, 16.356], [-7.011, -2.824, 16.452], [-6.999, -7.246, 16.462], [-5.693, -9.49, 16.397], [-8.312, -9.488, 16.391], [-0.462, -0.582, 16.398], [-5.693, -0.59, 16.391], [-1.78, -2.814, 16.39], [-9.617, -7.26, 16.421], [-4.365, -7.267, 16.406], [-4.373, -2.817, 16.406], [-4.383, -0.585, 18.683], [-4.378, -9.485, 18.679], [-8.308, -7.258, 18.689], [-4.382, -5.036, 18.678], [-8.313, -2.813, 18.691], [-7.008, -0.587, 18.694], [-7.005, -9.487, 18.692], [-3.073, -7.261, 18.695], [-7.007, -5.033, 18.697], [-3.078, -2.814, 18.689], [-1.777, -0.589, 18.674], [-9.63, -9.488, 18.682], [-5.702, -7.258, 18.684], [-9.631, -5.036, 18.677], [-5.705, -2.813, 18.68], [-4.384, -2.811, 20.951], [-0.454, -0.584, 20.958], [-8.31, -9.484, 20.963], [-4.38, -7.257, 20.953], [-8.314, -5.035, 20.964], [-7.009, -2.813, 20.953], [-3.079, -0.586, 20.948], [-10.937, -9.486, 20.951], [-7.005, -7.26, 20.948], [-3.078, -5.032, 20.946], [-1.776, -2.812, 20.962], [-5.708, -0.588, 20.968], [-5.701, -9.487, 20.961], [-9.634, -7.257, 20.959], [-5.702, -5.035, 20.966]]}}, {"contact_face": "(001)", "contact_strains_percent": [-0.1, -5.8], "area_angstrom2": 87.4, "formula": "As29Ga52P25Si70W36", "electron_barrier_eV": 0.97, "hole_barrier_eV": 0.83, "interface_energy_J_per_m2": 1.96, "k_mesh": [4, 4, 1], "largest_force_eV_per_angstrom": 0.081, "relaxation_settled": true, "thickest_mixed_layer_angstrom": 0.1, "contact_atoms": 106, "contact_atoms_over_3.6_angstrom_from_the_semiconductors": 80, "structure_from_the_learned_potential": {"lattice_angstrom": [[7.861, 5.561, 0.0], [-7.861, 5.561, 0.0], [-0.888, 1.543, 42.717]], "species": ["Si", "Si", "Si", "Si", "Si", "Si", "Si", "Si", "Si", "W", "W", "W", "W", "W", "W", "W", "W", "W", "P", "Si", "Si", "Si", "Si", "Si", "Si", "Si", "Si", "Ga", "As", "Ga", "Ga", "Ga", "As", "As", "As", "P", "Ga", "P", "Ga", "P", "P", "Ga", "Ga", "Ga", "Ga", "Ga", "Ga", "As", "As", "As", "As", "Ga", "P", "Ga", "P", "Ga", "P", "Ga", "P", "As", "Ga", "As", "Ga", "As", "Ga", "As", "Ga", "Ga", "P", "Ga", "P", "Ga", "P", "Ga", "P", "As", "Ga", "As", "Ga", "As", "Ga", "As", "Ga", "Ga", "P", "Ga", "P", "Ga", "P", "Ga", "P", "As", "Ga", "As", "Ga", "As", "Ga", "As", "Ga", "Ga", "P", "Ga", "P", "Ga", "P", "Ga", "P", "As", "As", "As", "As", "Ga", "Ga", "Ga", "Ga", "Ga", "Ga", "P", "P", "Ga", "P", "Ga", "P", "As", "As", "As", "Ga", "Ga", "Ga", "As", "Ga", "As", "Si", "Si", "Si", "Si", "Si", "Si", "Si", "Si", "W", "W", "W", "W", "W", "W", "W", "W", "W", "Si", "Si", "Si", "Si", "Si", "Si", "Si", "Si", "Si", "Si", "Si", "Si", "Si", "Si", "Si", "Si", "Si", "Si", "W", "W", "W", "W", "W", "W", "W", "W", "W", "Si", "Si", "Si", "Si", "Si", "Si", "Si", "Si", "Si", "Si", "Si", "Si", "Si", "Si", "Si", "Si", "Si", "Si", "W", "W", "W", "W", "W", "W", "W", "W", "W", "Si", "Si", "Si", "Si", "Si", "Si", "Si", "Si", "Si"], "cartesian_positions_angstrom": [[-2.934, 6.11, -16.766], [-1.185, 8.585, -16.743], [-4.671, 3.638, -16.743], [4.051, 4.885, -16.74], [-0.29, 4.251, -16.738], [2.29, 2.409, -16.727], [-7.308, 5.492, -16.731], [-2.056, 1.782, -16.721], [1.448, 6.73, -16.715], [-3.389, 8.249, -15.495], [-2.47, 3.977, -15.492], [1.002, 8.889, -15.483], [-0.757, 6.42, -15.469], [6.217, 5.172, -15.468], [-5.11, 5.804, -15.464], [1.878, 4.581, -15.461], [0.116, 2.081, -15.449], [3.632, 7.054, -15.448], [-2.93, 6.128, -14.153], [-1.221, 8.535, -14.121], [-4.611, 3.691, -14.116], [2.275, 2.371, -14.079], [-0.266, 4.294, -14.097], [4.05, 4.883, -14.088], [-2.064, 1.767, -14.044], [0.504, 10.965, -14.046], [1.463, 6.811, -13.981], [1.776, 7.972, -11.739], [-4.07, 3.81, -11.775], [-1.778, 8.603, -11.756], [-2.007, 2.492, -11.724], [2.058, 2.81, -11.722], [0.27, 9.978, -11.753], [4.003, 4.315, -11.749], [-0.081, 4.018, -11.735], [-1.959, 6.994, -9.974], [-3.943, 5.598, -9.99], [-5.822, 7.019, -9.796], [-0.074, 5.571, -9.837], [5.918, 6.909, -9.699], [1.886, 6.86, -9.699], [3.927, 5.659, -9.75], [0.09, 11.256, -9.739], [-1.961, 8.263, -7.916], [1.969, 8.305, -7.83], [1.992, 2.758, -7.821], [-1.976, 2.745, -7.811], [-3.923, 4.193, -7.941], [-0.015, 4.15, -7.859], [0.006, 9.718, -7.861], [3.955, 4.16, -7.844], [-3.928, 5.596, -5.923], [1.975, 6.947, -5.884], [-0.006, 0.041, -5.894], [-1.963, 6.948, -5.922], [0.003, 5.608, -5.9], [5.892, 6.947, -5.875], [3.94, 5.606, -5.885], [-5.896, 6.94, -5.892], [-3.93, 4.171, -3.931], [1.965, 8.293, -3.931], [0.0, 9.732, -3.931], [-1.965, 8.293, -3.931], [0.0, 4.171, -3.931], [-1.965, 2.732, -3.931], [3.93, 4.171, -3.931], [1.965, 2.732, -3.931], [-3.93, 5.61, -1.965], [1.965, 6.951, -1.965], [0.0, 0.049, -1.965], [-1.965, 6.951, -1.965], [0.0, 5.61, -1.965], [5.896, 6.951, -1.965], [3.93, 5.61, -1.965], [-5.896, 6.951, -1.965], [-3.93, 4.171, 0.0], [1.965, 8.293, 0.0], [0.0, 9.732, 0.0], [-1.965, 8.293, 0.0], [0.0, 4.171, 0.0], [-1.965, 2.732, 0.0], [3.93, 4.171, 0.0], [1.965, 2.732, 0.0], [-3.93, 5.61, 1.965], [1.965, 6.951, 1.965], [0.0, 0.049, 1.965], [-1.965, 6.951, 1.965], [0.0, 5.61, 1.965], [5.896, 6.951, 1.965], [3.93, 5.61, 1.965], [-5.896, 6.951, 1.965], [-3.93, 4.171, 3.931], [1.965, 8.293, 3.931], [0.0, 9.732, 3.931], [-1.965, 8.293, 3.931], [0.0, 4.171, 3.931], [-1.965, 2.732, 3.931], [3.93, 4.171, 3.931], [1.965, 2.732, 3.931], [-3.943, 5.598, 5.896], [1.961, 6.945, 5.919], [0.003, 0.041, 5.887], [-1.972, 6.937, 5.89], [-0.004, 5.593, 5.923], [5.899, 6.943, 5.883], [3.926, 5.605, 5.902], [-5.905, 6.943, 5.872], [0.015, 9.716, 7.847], [-3.935, 4.152, 7.863], [3.903, 4.144, 7.86], [-0.004, 4.189, 7.941], [1.942, 2.739, 7.808], [-1.948, 8.314, 7.821], [-1.972, 2.74, 7.829], [1.96, 8.256, 7.916], [-3.856, 5.691, 9.739], [-0.021, 11.214, 9.753], [5.795, 6.849, 9.697], [-5.889, 6.902, 9.697], [3.836, 5.562, 9.838], [-1.906, 7.015, 9.797], [-0.029, 5.587, 9.991], [1.955, 6.99, 9.971], [3.836, 4.01, 11.742], [0.063, 9.867, 11.752], [-3.658, 4.416, 11.756], [-1.886, 8.363, 11.725], [1.915, 2.479, 11.723], [2.151, 8.607, 11.749], [-0.162, 3.776, 11.767], [-2.176, 2.388, 11.74], [0.991, 6.133, 13.918], [5.376, 6.805, 13.983], [-3.436, 5.396, 14.042], [1.857, 1.766, 14.044], [0.108, 10.44, 14.083], [3.657, 4.29, 14.101], [-1.668, 7.933, 14.085], [-0.683, 3.699, 14.116], [2.688, 8.52, 14.12], [-0.314, 1.489, 15.452], [-3.826, 7.638, 15.457], [-1.207, 5.803, 15.463], [5.798, 4.579, 15.465], [-5.582, 5.171, 15.468], [3.177, 6.417, 15.475], [-2.939, 3.324, 15.486], [1.456, 3.961, 15.493], [0.523, 8.264, 15.504], [5.364, 6.728, 16.718], [1.86, 1.779, 16.722], [-3.39, 5.488, 16.73], [-1.653, 7.967, 16.73], [3.628, 4.248, 16.738], [0.983, 6.108, 16.739], [-0.751, 3.639, 16.739], [0.109, 10.444, 16.739], [2.732, 8.58, 16.74], [-3.822, 7.65, 18.053], [5.792, 4.569, 18.056], [-0.322, 1.479, 18.055], [-1.2, 5.803, 18.054], [0.542, 8.27, 18.06], [-5.568, 5.181, 18.057], [1.43, 3.949, 18.057], [3.172, 6.418, 18.056], [-2.944, 3.327, 18.057], [-3.384, 5.492, 19.385], [-1.64, 7.965, 19.386], [0.11, 10.438, 19.387], [-0.761, 3.641, 19.386], [0.984, 6.111, 19.392], [2.73, 8.582, 19.39], [1.858, 1.785, 19.387], [3.608, 4.257, 19.385], [5.354, 6.73, 19.387], [-3.819, 7.654, 20.685], [5.789, 4.565, 20.686], [-0.324, 1.476, 20.686], [-1.199, 5.801, 20.685], [0.548, 8.273, 20.687], [-5.566, 5.183, 20.686], [1.423, 3.947, 20.686], [3.17, 6.418, 20.685], [-2.945, 3.329, 20.685], [-3.381, 5.491, 22.029], [-1.634, 7.963, 22.029], [0.112, 10.435, 22.031], [-0.762, 3.638, 22.03], [0.985, 6.11, 22.028], [2.732, 8.582, 22.03], [1.857, 1.785, 22.029], [3.604, 4.256, 22.029], [5.352, 6.728, 22.029], [-2.946, 3.33, 23.333], [-1.197, 5.802, 23.335], [0.549, 8.274, 23.334], [-0.329, 1.476, 23.335], [1.416, 3.949, 23.334], [3.165, 6.421, 23.334], [-5.566, 5.185, 23.334], [-3.821, 7.656, 23.324], [5.785, 4.566, 23.33], [-3.375, 5.49, 24.656], [-1.629, 7.963, 24.657], [0.111, 10.432, 24.658], [-0.767, 3.634, 24.662], [0.986, 6.113, 24.659], [2.734, 8.585, 24.66], [1.852, 1.786, 24.658], [3.597, 4.256, 24.654], [5.348, 6.727, 24.657]]}, "structure_relaxed_in_r2scan": {"lattice_angstrom": [[7.861, 5.561, 0.0], [-7.861, 5.561, 0.0], [-0.891, 1.55, 42.722]], "species": ["Si", "Si", "Si", "Si", "Si", "Si", "Si", "Si", "Si", "W", "W", "W", "W", "W", "W", "W", "W", "W", "P", "Si", "Si", "Si", "Si", "Si", "Si", "Si", "Si", "Ga", "As", "Ga", "Ga", "Ga", "As", "As", "As", "P", "Ga", "P", "Ga", "P", "P", "Ga", "Ga", "Ga", "Ga", "Ga", "Ga", "As", "As", "As", "As", "Ga", "P", "Ga", "P", "Ga", "P", "Ga", "P", "As", "Ga", "As", "Ga", "As", "Ga", "As", "Ga", "Ga", "P", "Ga", "P", "Ga", "P", "Ga", "P", "As", "Ga", "As", "Ga", "As", "Ga", "As", "Ga", "Ga", "P", "Ga", "P", "Ga", "P", "Ga", "P", "As", "Ga", "As", "Ga", "As", "Ga", "As", "Ga", "Ga", "P", "Ga", "P", "Ga", "P", "Ga", "P", "As", "As", "As", "As", "Ga", "Ga", "Ga", "Ga", "Ga", "Ga", "P", "P", "Ga", "P", "Ga", "P", "As", "As", "As", "Ga", "Ga", "Ga", "As", "Ga", "As", "Si", "Si", "Si", "Si", "Si", "Si", "Si", "Si", "W", "W", "W", "W", "W", "W", "W", "W", "W", "Si", "Si", "Si", "Si", "Si", "Si", "Si", "Si", "Si", "Si", "Si", "Si", "Si", "Si", "Si", "Si", "Si", "Si", "W", "W", "W", "W", "W", "W", "W", "W", "W", "Si", "Si", "Si", "Si", "Si", "Si", "Si", "Si", "Si", "Si", "Si", "Si", "Si", "Si", "Si", "Si", "Si", "Si", "W", "W", "W", "W", "W", "W", "W", "W", "W", "Si", "Si", "Si", "Si", "Si", "Si", "Si", "Si", "Si"], "cartesian_positions_angstrom": [[-2.931, 6.095, -16.734], [-1.193, 8.573, -16.735], [-4.666, 3.625, -16.736], [4.063, 4.874, -16.735], [-0.277, 4.228, -16.733], [2.273, 2.403, -16.718], [-7.305, 5.476, -16.721], [-2.069, 1.771, -16.714], [1.448, 6.718, -16.715], [-3.394, 8.23, -15.494], [-2.466, 3.97, -15.48], [1.006, 8.874, -15.489], [-0.741, 6.393, -15.453], [6.224, 5.169, -15.452], [-5.12, 5.795, -15.436], [1.901, 4.587, -15.458], [0.097, 2.05, -15.453], [3.626, 7.032, -15.435], [-2.905, 6.154, -14.031], [-1.238, 8.496, -14.116], [-4.613, 3.671, -14.11], [2.224, 2.328, -14.062], [-0.224, 4.274, -14.094], [4.083, 4.912, -14.053], [-2.095, 1.703, -14.004], [0.523, 10.951, -13.998], [1.47, 6.822, -13.934], [1.751, 7.967, -11.737], [-4.089, 3.821, -11.78], [-1.793, 8.548, -11.78], [-2.02, 2.501, -11.732], [2.052, 2.802, -11.73], [0.251, 9.989, -11.752], [4.005, 4.314, -11.754], [-0.094, 4.028, -11.749], [-1.958, 6.994, -9.95], [-3.945, 5.61, -9.992], [-5.824, 7.027, -9.791], [-0.072, 5.579, -9.836], [5.912, 6.924, -9.702], [1.89, 6.862, -9.696], [3.932, 5.67, -9.754], [0.083, 11.278, -9.738], [-1.965, 8.268, -7.906], [1.968, 8.31, -7.828], [1.994, 2.761, -7.819], [-1.979, 2.751, -7.807], [-3.927, 4.201, -7.941], [-0.014, 4.155, -7.859], [0.003, 9.728, -7.864], [3.952, 4.172, -7.844], [-3.928, 5.601, -5.924], [1.975, 6.953, -5.882], [-0.006, 0.045, -5.896], [-1.963, 6.952, -5.914], [0.003, 5.612, -5.903], [5.892, 6.952, -5.872], [3.939, 5.612, -5.885], [-5.897, 6.945, -5.888], [-3.93, 4.171, -3.931], [1.965, 8.293, -3.931], [0.0, 9.732, -3.931], [-1.965, 8.293, -3.931], [0.0, 4.171, -3.931], [-1.965, 2.732, -3.931], [3.93, 4.171, -3.931], [1.965, 2.732, -3.931], [-3.93, 5.61, -1.965], [1.965, 6.951, -1.965], [0.0, 0.049, -1.965], [-1.965, 6.951, -1.965], [0.0, 5.61, -1.965], [5.896, 6.951, -1.965], [3.93, 5.61, -1.965], [-5.896, 6.951, -1.965], [-3.93, 4.171, 0.0], [1.965, 8.293, 0.0], [0.0, 9.732, 0.0], [-1.965, 8.293, 0.0], [0.0, 4.171, 0.0], [-1.965, 2.732, 0.0], [3.93, 4.171, 0.0], [1.965, 2.732, 0.0], [-3.93, 5.61, 1.965], [1.965, 6.951, 1.965], [0.0, 0.049, 1.965], [-1.965, 6.951, 1.965], [0.0, 5.61, 1.965], [5.896, 6.951, 1.965], [3.93, 5.61, 1.965], [-5.896, 6.951, 1.965], [-3.93, 4.171, 3.931], [1.965, 8.293, 3.931], [0.0, 9.732, 3.931], [-1.965, 8.293, 3.931], [0.0, 4.171, 3.931], [-1.965, 2.732, 3.931], [3.93, 4.171, 3.931], [1.965, 2.732, 3.931], [-3.94, 5.607, 5.895], [1.964, 6.952, 5.913], [0.005, 0.051, 5.884], [-1.97, 6.946, 5.889], [-0.002, 5.602, 5.923], [5.901, 6.952, 5.881], [3.93, 5.612, 5.903], [-5.903, 6.951, 5.87], [0.016, 9.734, 7.844], [-3.934, 4.167, 7.862], [3.908, 4.152, 7.858], [-0.004, 4.2, 7.938], [1.944, 2.75, 7.804], [-1.942, 8.324, 7.819], [-1.971, 2.748, 7.827], [1.959, 8.268, 7.904], [-3.853, 5.72, 9.732], [-0.009, 11.232, 9.753], [5.806, 6.857, 9.691], [-5.886, 6.922, 9.699], [3.845, 5.575, 9.834], [-1.901, 7.03, 9.792], [-0.025, 5.605, 9.989], [1.963, 6.996, 9.947], [3.821, 4.027, 11.752], [0.062, 9.878, 11.753], [-3.686, 4.434, 11.744], [-1.892, 8.367, 11.735], [1.896, 2.497, 11.73], [2.137, 8.57, 11.767], [-0.188, 3.794, 11.76], [-2.212, 2.394, 11.734], [1.008, 6.161, 13.835], [5.364, 6.83, 13.939], [-3.422, 5.388, 13.996], [1.814, 1.72, 14.007], [0.144, 10.463, 14.055], [3.684, 4.282, 14.098], [-1.71, 7.901, 14.071], [-0.686, 3.677, 14.106], [2.673, 8.501, 14.116], [-0.33, 1.467, 15.435], [-3.847, 7.619, 15.458], [-1.216, 5.796, 15.434], [5.812, 4.592, 15.459], [-5.575, 5.18, 15.453], [3.178, 6.398, 15.456], [-2.94, 3.32, 15.493], [1.454, 3.965, 15.488], [0.514, 8.246, 15.503], [5.354, 6.722, 16.716], [1.842, 1.779, 16.715], [-3.388, 5.484, 16.722], [-1.674, 7.968, 16.722], [3.638, 4.233, 16.737], [0.98, 6.099, 16.723], [-0.752, 3.631, 16.734], [0.118, 10.435, 16.735], [2.721, 8.575, 16.734], [-3.828, 7.641, 18.045], [5.792, 4.562, 18.046], [-0.326, 1.47, 18.051], [-1.206, 5.797, 18.048], [0.536, 8.26, 18.05], [-5.571, 5.177, 18.051], [1.429, 3.945, 18.046], [3.169, 6.409, 18.052], [-2.947, 3.321, 18.048], [-3.389, 5.484, 19.389], [-1.641, 7.956, 19.383], [0.106, 10.43, 19.391], [-0.763, 3.633, 19.38], [0.982, 6.102, 19.389], [2.728, 8.574, 19.382], [1.857, 1.776, 19.389], [3.604, 4.25, 19.385], [5.356, 6.72, 19.389], [-3.822, 7.648, 20.699], [5.785, 4.556, 20.698], [-0.328, 1.469, 20.698], [-1.204, 5.795, 20.694], [0.544, 8.266, 20.697], [-5.569, 5.178, 20.697], [1.42, 3.938, 20.696], [3.167, 6.411, 20.695], [-2.947, 3.322, 20.696], [-3.384, 5.484, 22.027], [-1.637, 7.955, 22.029], [0.109, 10.428, 22.028], [-0.765, 3.633, 22.028], [0.982, 6.102, 22.025], [2.729, 8.575, 22.027], [1.854, 1.778, 22.029], [3.602, 4.251, 22.029], [5.348, 6.722, 22.026], [-2.947, 3.322, 23.336], [-1.2, 5.794, 23.342], [0.551, 8.265, 23.336], [-0.334, 1.469, 23.337], [1.415, 3.94, 23.342], [3.163, 6.413, 23.337], [-5.566, 5.177, 23.346], [-3.823, 7.647, 23.333], [5.786, 4.556, 23.345], [-3.376, 5.49, 24.678], [-1.633, 7.954, 24.672], [0.109, 10.427, 24.674], [-0.772, 3.625, 24.679], [0.986, 6.107, 24.678], [2.731, 8.576, 24.672], [1.85, 1.782, 24.676], [3.591, 4.244, 24.674], [5.347, 6.722, 24.672]]}}, {"contact_face": "(001)", "contact_strains_percent": [6.0, -0.1], "area_angstrom2": 65.6, "formula": "As21Ga42P23Si48W24", "electron_barrier_eV": 0.99, "hole_barrier_eV": 0.82, "interface_energy_J_per_m2": 1.69, "k_mesh": [4, 4, 1], "largest_force_eV_per_angstrom": 0.067, "relaxation_settled": true, "thickest_mixed_layer_angstrom": 0.0, "contact_atoms": 72, "contact_atoms_over_3.6_angstrom_from_the_semiconductors": 54, "structure_from_the_learned_potential": {"lattice_angstrom": [[3.93, 5.561, 0.0], [-7.861, 5.561, 0.0], [-2.953, -1.43, 44.456]], "species": ["Si", "Si", "Si", "Si", "Si", "Si", "W", "W", "W", "W", "W", "W", "Si", "Si", "Si", "Si", "Si", "Si", "P", "P", "Ga", "P", "Ga", "P", "Ga", "Ga", "As", "Ga", "Ga", "As", "As", "P", "P", "P", "Ga", "Ga", "Ga", "Ga", "Ga", "Ga", "As", "As", "As", "Ga", "P", "Ga", "P", "Ga", "P", "As", "Ga", "As", "Ga", "As", "Ga", "Ga", "P", "Ga", "P", "Ga", "P", "As", "Ga", "As", "Ga", "As", "Ga", "Ga", "P", "Ga", "P", "Ga", "P", "As", "Ga", "As", "Ga", "As", "Ga", "Ga", "P", "Ga", "P", "Ga", "P", "As", "As", "As", "Ga", "Ga", "Ga", "Ga", "Ga", "P", "P", "Ga", "P", "Ga", "As", "As", "Ga", "As", "Ga", "P", "Si", "Si", "Si", "Si", "Si", "Si", "W", "W", "W", "W", "W", "W", "Si", "Si", "Si", "Si", "Si", "Si", "Si", "Si", "Si", "Si", "Si", "Si", "W", "W", "W", "W", "W", "W", "Si", "Si", "Si", "Si", "Si", "Si", "Si", "Si", "Si", "Si", "Si", "Si", "W", "W", "W", "W", "W", "W", "Si", "Si", "Si", "Si", "Si", "Si"], "cartesian_positions_angstrom": [[-2.947, 6.124, -18.712], [-5.589, 7.98, -18.665], [1.643, 7.045, -18.655], [-3.617, 10.757, -18.655], [-0.314, 4.261, -18.646], [-0.994, 8.889, -18.555], [-5.277, 5.678, -17.437], [-0.622, 6.561, -17.425], [-0.008, 1.966, -17.413], [1.958, 4.72, -17.396], [-3.357, 8.403, -17.392], [-2.578, 3.826, -17.387], [-2.917, 6.137, -16.287], [-3.577, 10.673, -16.15], [1.63, 7.115, -16.119], [-5.644, 7.929, -16.071], [-0.274, 4.294, -16.05], [-1.607, 8.037, -15.547], [-4.239, 4.378, -15.562], [1.867, 6.771, -13.829], [-3.833, 11.266, -13.848], [-5.838, 7.175, -13.798], [-0.052, 5.313, -13.808], [-1.892, 6.885, -13.592], [-3.991, 5.71, -13.596], [-2.005, 2.647, -11.874], [-3.864, 9.818, -11.86], [-5.83, 8.394, -11.787], [-1.958, 8.324, -11.707], [-0.039, 4.069, -11.753], [-3.911, 4.164, -11.74], [1.942, 6.909, -9.866], [-5.854, 6.984, -9.849], [-1.961, 6.954, -9.779], [-3.897, 11.202, -9.862], [-0.026, 5.571, -9.83], [-3.916, 5.611, -9.784], [-1.969, 2.713, -7.891], [-5.876, 8.31, -7.873], [-1.964, 8.31, -7.834], [-3.918, 9.759, -7.885], [-0.004, 4.151, -7.861], [-3.921, 4.166, -7.84], [-3.927, 5.61, -5.884], [-1.963, 6.95, -5.887], [0.004, 0.048, -5.9], [-5.889, 6.959, -5.906], [-0.001, 5.598, -5.898], [1.963, 6.945, -5.909], [-3.93, 4.171, -3.931], [-1.965, 8.293, -3.931], [-3.93, 9.732, -3.931], [-5.896, 8.293, -3.931], [0.0, 4.171, -3.931], [-1.965, 2.732, -3.931], [-3.93, 5.61, -1.965], [-1.965, 6.951, -1.965], [0.0, 0.049, -1.965], [-5.896, 6.951, -1.965], [0.0, 5.61, -1.965], [1.965, 6.951, -1.965], [-3.93, 4.171, 0.0], [-1.965, 8.293, 0.0], [-3.93, 9.732, 0.0], [-5.896, 8.293, 0.0], [0.0, 4.171, 0.0], [-1.965, 2.732, 0.0], [-3.93, 5.61, 1.965], [-1.965, 6.951, 1.965], [0.0, 0.049, 1.965], [-5.896, 6.951, 1.965], [0.0, 5.61, 1.965], [1.965, 6.951, 1.965], [-3.93, 4.171, 3.931], [-1.965, 8.293, 3.931], [-3.93, 9.732, 3.931], [-5.896, 8.293, 3.931], [0.0, 4.171, 3.931], [-1.965, 2.732, 3.931], [-3.923, 5.609, 5.902], [-1.964, 6.97, 5.911], [-0.01, 0.015, 5.921], [-5.908, 6.929, 5.888], [-0.01, 5.612, 5.881], [1.963, 6.934, 5.873], [-0.01, 4.164, 7.833], [-3.901, 4.196, 7.89], [-3.967, 9.685, 7.905], [-1.965, 2.728, 7.809], [-1.944, 8.33, 7.879], [-5.933, 8.254, 7.856], [-0.018, 5.632, 9.763], [-3.882, 5.7, 9.824], [1.955, 6.934, 9.758], [-5.951, 6.843, 9.77], [-3.991, 11.079, 9.911], [-1.916, 7.035, 9.868], [-2.048, 2.831, 11.595], [0.078, 4.079, 11.648], [-3.896, 4.398, 11.852], [-5.947, 7.967, 11.825], [-4.04, 9.533, 11.87], [-1.871, 8.372, 11.869], [1.676, 7.14, 13.624], [0.382, 5.247, 13.697], [-6.163, 7.032, 14.13], [-3.683, 5.122, 14.203], [-1.622, 7.833, 14.217], [-4.28, 9.84, 14.246], [-0.948, 3.33, 14.382], [-0.618, 1.004, 15.49], [-3.941, 7.46, 15.503], [-1.391, 5.587, 15.51], [-5.913, 4.696, 15.516], [-3.313, 2.854, 15.526], [1.337, 3.733, 15.534], [0.968, 6.069, 16.658], [-6.218, 6.994, 16.744], [-1.652, 7.936, 16.749], [-4.259, 9.787, 16.762], [-3.632, 5.152, 16.771], [-0.99, 3.3, 16.812], [-0.668, 0.972, 18.054], [-5.906, 4.691, 18.055], [-3.297, 2.816, 18.063], [1.308, 3.774, 18.063], [-3.941, 7.468, 18.057], [-1.315, 5.624, 18.062], [0.97, 6.079, 19.33], [-4.268, 9.787, 19.353], [-1.656, 7.932, 19.353], [-0.997, 3.298, 19.353], [-6.233, 7.007, 19.355], [-3.617, 5.156, 19.358], [-0.664, 0.982, 20.613], [-5.905, 4.69, 20.612], [-3.289, 2.836, 20.616], [1.3, 3.762, 20.614], [-3.942, 7.469, 20.626], [-1.321, 5.617, 20.615], [0.974, 6.081, 21.931], [-4.27, 9.787, 21.942], [-1.648, 7.933, 21.942], [-0.995, 3.299, 21.945], [-6.233, 7.007, 21.941], [-3.612, 5.152, 21.945], [-1.319, 5.619, 23.208], [1.292, 3.763, 23.206], [-3.944, 7.47, 23.231], [-3.288, 2.836, 23.204], [-0.671, 0.984, 23.202], [-5.91, 4.689, 23.206], [0.971, 6.086, 24.498], [-4.28, 9.771, 24.491], [-1.652, 7.923, 24.502], [-0.996, 3.3, 24.503], [-6.231, 7.016, 24.498], [-3.604, 5.167, 24.498]]}, "structure_relaxed_in_r2scan": {"lattice_angstrom": [[3.93, 5.561, 0.0], [-7.861, 5.561, 0.0], [-2.943, -1.415, 44.442]], "species": ["Si", "Si", "Si", "Si", "Si", "Si", "W", "W", "W", "W", "W", "W", "Si", "Si", "Si", "Si", "Si", "Si", "P", "P", "Ga", "P", "Ga", "P", "Ga", "Ga", "As", "Ga", "Ga", "As", "As", "P", "P", "P", "Ga", "Ga", "Ga", "Ga", "Ga", "Ga", "As", "As", "As", "Ga", "P", "Ga", "P", "Ga", "P", "As", "Ga", "As", "Ga", "As", "Ga", "Ga", "P", "Ga", "P", "Ga", "P", "As", "Ga", "As", "Ga", "As", "Ga", "Ga", "P", "Ga", "P", "Ga", "P", "As", "Ga", "As", "Ga", "As", "Ga", "Ga", "P", "Ga", "P", "Ga", "P", "As", "As", "As", "Ga", "Ga", "Ga", "Ga", "Ga", "P", "P", "Ga", "P", "Ga", "As", "As", "Ga", "As", "Ga", "P", "Si", "Si", "Si", "Si", "Si", "Si", "W", "W", "W", "W", "W", "W", "Si", "Si", "Si", "Si", "Si", "Si", "Si", "Si", "Si", "Si", "Si", "Si", "W", "W", "W", "W", "W", "W", "Si", "Si", "Si", "Si", "Si", "Si", "Si", "Si", "Si", "Si", "Si", "Si", "W", "W", "W", "W", "W", "W", "Si", "Si", "Si", "Si", "Si", "Si"], "cartesian_positions_angstrom": [[-2.961, 6.108, -18.71], [-5.614, 7.961, -18.649], [1.629, 7.016, -18.658], [-3.625, 10.748, -18.646], [-0.318, 4.254, -18.631], [-1.003, 8.871, -18.546], [-5.288, 5.669, -17.415], [-0.627, 6.553, -17.396], [-0.03, 1.952, -17.404], [1.952, 4.694, -17.392], [-3.376, 8.393, -17.357], [-2.569, 3.787, -17.368], [-2.918, 6.114, -16.323], [-3.586, 10.658, -16.133], [1.613, 7.048, -16.109], [-5.708, 7.936, -16.046], [-0.22, 4.274, -16.03], [-1.651, 7.983, -15.536], [-4.219, 4.352, -15.568], [1.861, 6.761, -13.82], [-3.834, 11.271, -13.848], [-5.83, 7.179, -13.798], [-0.058, 5.3, -13.804], [-1.886, 6.879, -13.558], [-3.973, 5.732, -13.612], [-2.019, 2.645, -11.876], [-3.864, 9.829, -11.851], [-5.834, 8.401, -11.783], [-1.96, 8.334, -11.691], [-0.049, 4.067, -11.739], [-3.913, 4.178, -11.75], [1.939, 6.917, -9.867], [-5.853, 6.995, -9.847], [-1.957, 6.959, -9.771], [-3.898, 11.215, -9.861], [-0.026, 5.574, -9.823], [-3.917, 5.622, -9.79], [-1.972, 2.707, -7.888], [-5.874, 8.311, -7.869], [-1.965, 8.308, -7.828], [-3.916, 9.766, -7.884], [-0.007, 4.152, -7.856], [-3.921, 4.169, -7.845], [-3.928, 5.611, -5.888], [-1.963, 6.952, -5.882], [0.004, 0.052, -5.901], [-5.888, 6.962, -5.902], [-0.001, 5.599, -5.898], [1.962, 6.948, -5.903], [-3.93, 4.171, -3.931], [-1.965, 8.293, -3.931], [-3.93, 9.732, -3.931], [-5.896, 8.293, -3.931], [0.0, 4.171, -3.931], [-1.965, 2.732, -3.931], [-3.93, 5.61, -1.965], [-1.965, 6.951, -1.965], [0.0, 0.049, -1.965], [-5.896, 6.951, -1.965], [0.0, 5.61, -1.965], [1.965, 6.951, -1.965], [-3.93, 4.171, 0.0], [-1.965, 8.293, 0.0], [-3.93, 9.732, 0.0], [-5.896, 8.293, 0.0], [0.0, 4.171, 0.0], [-1.965, 2.732, 0.0], [-3.93, 5.61, 1.965], [-1.965, 6.951, 1.965], [0.0, 0.049, 1.965], [-5.896, 6.951, 1.965], [0.0, 5.61, 1.965], [1.965, 6.951, 1.965], [-3.93, 4.171, 3.931], [-1.965, 8.293, 3.931], [-3.93, 9.732, 3.931], [-5.896, 8.293, 3.931], [0.0, 4.171, 3.931], [-1.965, 2.732, 3.931], [-3.919, 5.617, 5.902], [-1.959, 6.98, 5.911], [-0.008, 0.022, 5.92], [-5.905, 6.935, 5.888], [-0.007, 5.62, 5.88], [1.967, 6.943, 5.878], [-0.002, 4.176, 7.831], [-3.894, 4.214, 7.894], [-3.962, 9.699, 7.905], [-1.962, 2.74, 7.814], [-1.938, 8.341, 7.879], [-5.928, 8.258, 7.853], [-0.012, 5.654, 9.758], [-3.876, 5.727, 9.825], [1.962, 6.952, 9.766], [-5.946, 6.857, 9.772], [-3.989, 11.098, 9.909], [-1.907, 7.056, 9.867], [-2.037, 2.849, 11.61], [0.079, 4.075, 11.62], [-3.885, 4.415, 11.855], [-5.948, 7.966, 11.835], [-4.042, 9.549, 11.861], [-1.873, 8.388, 11.869], [1.692, 7.127, 13.641], [0.339, 5.203, 13.688], [-6.117, 7.013, 14.118], [-3.732, 5.145, 14.187], [-1.624, 7.841, 14.205], [-4.271, 9.814, 14.237], [-0.948, 3.325, 14.419], [-0.601, 0.991, 15.465], [-3.94, 7.452, 15.495], [-1.403, 5.593, 15.477], [-5.922, 4.699, 15.508], [-3.323, 2.861, 15.507], [1.346, 3.731, 15.508], [0.966, 6.064, 16.649], [-6.211, 6.997, 16.736], [-1.653, 7.939, 16.744], [-4.262, 9.781, 16.767], [-3.645, 5.152, 16.76], [-0.992, 3.299, 16.813], [-0.673, 0.97, 18.056], [-5.911, 4.689, 18.063], [-3.303, 2.816, 18.066], [1.304, 3.775, 18.065], [-3.946, 7.463, 18.063], [-1.32, 5.62, 18.059], [0.967, 6.076, 19.309], [-4.265, 9.782, 19.346], [-1.664, 7.93, 19.342], [-1.0, 3.291, 19.338], [-6.235, 7.001, 19.34], [-3.618, 5.155, 19.345], [-0.668, 0.977, 20.602], [-5.909, 4.688, 20.608], [-3.294, 2.834, 20.604], [1.297, 3.756, 20.604], [-3.947, 7.466, 20.62], [-1.325, 5.616, 20.602], [0.97, 6.079, 21.928], [-4.274, 9.786, 21.945], [-1.652, 7.928, 21.945], [-1.002, 3.295, 21.939], [-6.241, 7.007, 21.943], [-3.613, 5.148, 21.945], [-1.315, 5.612, 23.199], [1.283, 3.759, 23.202], [-3.947, 7.468, 23.236], [-3.289, 2.83, 23.206], [-0.67, 0.985, 23.203], [-5.91, 4.683, 23.209], [0.967, 6.082, 24.482], [-4.283, 9.771, 24.479], [-1.656, 7.921, 24.49], [-0.998, 3.293, 24.487], [-6.235, 7.011, 24.49], [-3.607, 5.169, 24.484]]}}], "notes_on_the_results": {"notes": ["the search could add or remove atoms at the chemical potentials given, as if from a reservoir, and the interface energy includes what that gained; had the two crystals been their only source, with pure elements left over or the alloy's proportions shifted, the same cells would give 1.96 J/m², or less if those elements reacted in turn"]}, "run_times": ["structure search with the learned potential PET-MAD, 8 runs (158 to 213 atoms): 761 to 1,465 s each on 16 vCPUs (AMD EPYC).", "r²SCAN relaxation in our DFT code, 4 runs (158 to 212 atoms): 252 to 480 s each on 16 vCPUs (AMD EPYC, Intel Xeon).", "r²SCAN single point in our DFT code (194 atoms): 796 s on 16 vCPUs (AMD EPYC).", "r²SCAN single point in our DFT code, 2 runs (158 to 194 atoms): 204 to 237 s each on 16 vCPUs (AMD EPYC).", "r²SCAN single point in our DFT code (212 atoms): 350 s on 60 vCPUs (Intel Xeon)."]}